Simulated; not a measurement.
{"formula": "SbOCl", "space_group": "P2_1/c", "property": "surface energy and band edges", "of": {"face": "(1 0 0)", "termination": "Cl, with Sb at 1.53 Å and Cl at 1.75 Å beneath it as cut"}, "method": {"name": "r²SCAN on a slab, with HSE06 for the band edges that are marked so", "program": "dft", "known_error": "In our tests on ten faces, ionisation energies were on average 0.4 eV off in HSE06 and 0.8 in r²SCAN, and up to 1.1 and 1.7 too low (MgO), and seven faces' affinities 0.3 and 0.4 eV off on average, and up to 0.9 and 1.2; the surface energy is untested."}, "notes": ["The band edges are the crystal's own, and leave out the face's states in the gap.", "The cut isn't flat, but goes round some atoms.", "The cut breaks 7.5 Sb–Cl (2.95 to 3.24 Å) bonds per nm², for the two new faces together.", "The slab is bare and stoichiometric. A learned potential (PET-OMat) chose its cut and starting positions, from which r²SCAN relaxed it, with its middle held. A reconstruction may have been missed.", "The remaining notes are on the crystal's structure and ground state.", "The gap in r²SCAN is typically 20 to 30% too narrow, by our tests.", "With spin–orbit coupling a gap in r²SCAN is usually too narrow, so it needn't be nearer the real one than the gap without."], "caution": "The crystal's structure or ground state is in some doubt; see the notes after the results.", "values": {"surface_energy_J_per_m2": 0.15, "ionisation_energy_eV": 7.12, "electron_affinity_eV": 3.53, "ionisation_energy_hse06_eV": 7.54, "electron_affinity_hse06_eV": 3.31, "gap_at_face_eV": 3.49, "empty_surface_states_below_conduction_bottom_eV": 0.1, "tensile_surface_stress_averaged_over_directions_N_per_m": 0.1, "outer_atoms_move_out_from_slab_middle_A": {"Cl": -0.24}}, "structure": {"cell": {"a": 8.012, "b": 11.021, "c": 9.644, "beta": 103.63}, "sites": [["Sb", "4e", 0.0287, 0.1677, 0.2344], ["Sb", "4e", 0.2169, 0.5259, 0.0765], ["Sb", "4e", 0.4085, 0.7427, 0.4081], ["O", "4e", 0.0301, 0.067, 0.4077], ["O", "4e", 0.2159, 0.6607, 0.9441], ["O", "4e", 0.2229, 0.6593, 0.2588], ["Cl", "4e", 0.097, 0.1465, 0.867], ["Cl", "4e", 0.3806, 0.598, 0.5883], ["Cl", "4e", 0.395, 0.1089, 0.3496]], "relaxed_in": "r²SCAN", "starting_structure": "a calculated one from the Materials Project", "slab": {"atoms": 108, "thickness_A": 23.4, "surface_cell": {"a": 9.64, "b": 11.02, "gamma": 90.0}}}, "ground_state": {"method": "r²SCAN", "program": "dft", "energy_above_hull_meV_per_atom": 0, "magnetic_order": "none"}, "notes_on_the_results": {"notes": ["The values leave out spin–orbit coupling, which takes the crystal's gap from 3.59 to 3.49 eV, and can move both band edges.", "The remaining notes are on the crystal's structure and ground state.", "The ground state's band edges weren't searched for again with spin–orbit coupling, so its gap with that may be too wide."]}, "run_times": {"this_property": ["The learned potential PET-OMat, first guess at the structure, which DFT may not use (36 atoms): 15 s on 4 vCPUs (AMD EPYC).", "The learned potential PET-OMat, screening and relaxations of candidate slabs, 4 runs: from 92 s (at most 128 atoms, 1 face) to 10 min (at most 128 atoms, 13 faces) on 16 vCPUs (Intel Xeon), summing to 19 min.", "r²SCAN relaxation in a fixed cell, 7 runs (4 k-points, cell with vacuum): from 27 s (36 atoms, 10 steps) to 2.4 min (108 atoms, 8 steps) on 16 vCPUs, summing to 8.0 min.", "r²SCAN single point, 13 runs: from 9 s (36 atoms, 4 k-points, cell with vacuum) to 2.1 min (108 atoms, 6 k-points, cell with vacuum) on 16 vCPUs, summing to 7.2 min.", "r²SCAN single point with band energies, 3 runs (cell with vacuum): from 40 s (72 atoms, 9 k-points, bands at 17 k-points) to 2.0 min (108 atoms, 6 k-points, bands at 14 k-points) on 16 vCPUs (AMD EPYC), summing to 4.6 min.", "r²SCAN single point with band energies, 2 runs (36 atoms, bands at 1 k-point): 39 s (8 k-points) and 41 s (12 k-points) on 4 vCPUs (Intel Xeon).", "HSE06 single point with band energies (36 atoms, 8 k-points, bands at 3 k-points): 39 s on 32 vCPUs (AMD EPYC).", "HSE06 single point, 3 runs (4 k-points, cell with vacuum): from 61 s (36 atoms) to 2.9 min (72 atoms) on 16 vCPUs (AMD EPYC), summing to 6.1 min.", "Together these used 12 vCPU-hours.", "These runs were for 4 cuts of its faces together."]}}